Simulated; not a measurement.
{"formula": "Tb4RhCd", "space_group": "F-43m", "property": "electric field gradients and quadrupole couplings", "method": {"name": "r²SCAN", "program": "our DFT code", "known_error": "In our tests on 74 crystals, 83 quadrupole couplings of various elements lay typically 10% from the measured ones, and within 25% four times in five, though small ones can be far off."}, "notes": ["The gradients are for atoms at rest. Vzz is the tensor's principal value of largest size. A site's number counts its element's sites in the structure's order.", "In our tests on five metals of lanthanides with 4f in the core, each relaxed in both codes, our DFT code's and VASP's gradients at atoms other than the lanthanide and Pt differed by up to a quarter, and small ones and their asymmetries by more.", "The remaining notes are on the crystal's structure and ground state.", "Tb is calculated as trivalent, with its 4f electrons held in the core, so their moment and levels are left out. Its PAW file is pslibrary's, regenerated with an added f projector that was set by agreement with VASP."], "caution": "Some of these results are doubtful; see the notes after them.", "structure": {"cell": {"a": 13.58}, "sites": [["Tb", "16e", 0.0992, 0.0992, 0.0992], ["Tb", "24f", 0.3132, 0, 0], ["Tb", "24g", 0.5603, 0.25, 0.25], ["Rh", "16e", 0.8922, 0.8922, 0.8922], ["Cd", "16e", 0.3303, 0.3303, 0.3303]], "relaxed_in": "r²SCAN", "starting_structure": "a calculated one from the Materials Project"}, "values": {"sites": {"Tb1": {"Vzz_1e21_V_per_m2": null}, "Tb2": {"Vzz_1e21_V_per_m2": null}, "Tb3": {"Vzz_1e21_V_per_m2": null}, "Rh": {"Vzz_1e21_V_per_m2": 11.4, "asymmetry": 0.0}, "Cd": {"Vzz_1e21_V_per_m2": 1.92, "asymmetry": 0.0, "Vzz_axis": "along ⟨111⟩"}}}, "ground_state": {"method": "r²SCAN", "program": "our DFT code", "energy_above_hull_meV_per_atom": 0, "magnetic_order_without_4f_moments": "none"}, "notes_on_the_results": {"notes": ["In 10²¹ V/m², Vzz comes out as −6.51 (asymmetry 0.00) at Tb1, −2.29 (asymmetry 0.30) at Tb2 and −10.2 (asymmetry 0.17) at Tb3. That isn't given as a value, since the 4f electrons are frozen as a round shell, which leaves out their own gradient.", "Among the atoms of Cd, Vzz lies along 4 different directions.", "At Rh, a coarser mesh of k-points may change the gradient by up to a quarter, or by 0.04 × 10²¹ V/m² where it is small."]}, "run_times": {"this_property": ["Our DFT code, r²SCAN single point with electric field gradients (24 atoms, 7×7×7 k-mesh): 30 s on 16 vCPUs (AMD EPYC).", "Our DFT code, r²SCAN single point with electric field gradients (24 atoms, 5×5×5 k-mesh): 59 s on 4 vCPUs (AMD EPYC).", "Together these used 12 vCPU-minutes."]}}